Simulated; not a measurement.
{"material": "amorphous SiO₂/largely crystalline HfO₂ with an oxide layer of 50% Ge and 50% V, at 3.6×10¹⁴ cations/cm²", "family": "thinner and thicker dipole layers between amorphous silica and largely crystalline hafnia", "design": {"dopant": "V", "codopant": "Ge", "share": 50, "cations": 4}, "added_cations_1e14_per_cm2": {"Ge": 1.81, "V": 1.81}, "method": "Learned potentials made this structure. NEP89 quenched the two films, and PET-MAD relaxed them, and then, with every mass set to 25 u, melted the middle of the stack at 5000 K, held it at 3200 K for 4.5 ps, cooled it to 1400 K in 9 ps and then to 100 K, and relaxed it. r²SCAN at 500 eV (PAW, Γ point, dipole correction) then relaxed it for up to 12 steps, towards 0.12 eV/Å. Atoms tagged 0 stayed where the potentials put them, and those tagged 2 moved as one body. The undoped stacks' and crystalline oxides' values were calculated beforehand in the DFT code, with the same PAW files. A threshold shift is the vacuum step of a blank, which is the same stack with a layer of HfO₂, less this stack's. The blank's layer has as many cations as this one. What HSE06 adds to the blank is taken from a blank with eight. No cell was tested for whether bonds still join the silica to the hafnia.", "check_against_measurements": "At this dose the method failed its check. With La, Al and Y, mean shifts from the blank were 0.165 V off, where predicting no shift gives 0.166, though the three came out in the measured order. From the stack with no layer, which wasn't the check's zero, they were 0.05 V off. The measured values were interpolated or scaled from other doses, and the other elements and quantities are unchecked at this one. No measured shift was compared for Ge. No measured shift was compared for V.", "limits": "There is no silicon channel, gate metal or fixed charge, and the layer was put at the interface by hand. The potentials have no explicit long-range electrostatics. PET-MAD's energies favour large dipoles more than r²SCAN's do, so it probably exaggerates differences between layers. The slab's free faces can set its gap. The melt's height is fixed by an assumed volume for each oxide, which the added thickness mostly repeats.", "note": "This is one small glass. Its step scatters from glass to glass by 0.6 to 1.2 V, depending on the layer, so only the mean of many is a prediction. A state's shares are as the DFT code divides it among the atoms, and another division would give other shares.", "zero_of_the_shifts": "The blank only adds HfO₂ to HfO₂, which should shift nothing, yet its vacuum step lies 0.21 ± 0.05 V from that of the stack with no layer, for an unknown cause. So the zero of these shifts is unsure by about that much, and those from the blank were mostly more negative than the measured ones. This layer's mean shift is negative from the blank and positive from the stack with no layer, so the calculation doesn't show which way it moves a threshold.", "threshold_shift_of_all_cells_V": {"mean": -0.14, "standard_error": 0.072, "cells": 121, "mean_from_the_stack_with_no_layer": 0.063}, "r2SCAN": {"vacuum_step_hafnia_less_silica_eV": -1.732, "slab_gap_eV": 2.273, "highest_filled_state_shares": {"O": 0.96, "Si": 0.0, "Hf": 0.04, "V": 0.0, "Ge": 0.0}, "lowest_empty_state_shares": {"O": 0.27, "Si": 0.0, "Hf": 0.04, "V": 0.69, "Ge": 0.0}, "threshold_shift_V": -0.086, "largest_force_left_eV_per_angstrom": 0.082, "dopants": {"Ge": {"effective_coordination_number": 3.97, "oxygen_bond_angstrom": 1.749, "share_of_its_oxygens_on_Si": 0.12, "share_of_its_oxygens_on_Hf": 0.88}, "V": {"effective_coordination_number": 3.68, "oxygen_bond_angstrom": 1.727, "share_of_its_oxygens_on_Si": 0.0, "share_of_its_oxygens_on_Hf": 0.89}}, "Si_O_Si_bridges": 46, "oxygens_on_one_Si": 4, "O_O_bonds": 0}, "structure_from_the_learned_potentials": {"cell_angstrom": [10.5, 10.5, 28.0], "elements": "O O O Si O O Si Si O O O O O O Si O O Si Si O O O Si O O Si Si Si Si O O O Si Si O O O O O O O O O Si O Si O O O O O O Si Si Si O Si O Si O Si O O Si O Si Si O O O O O O O Hf Hf O O O Hf O O O Hf O Hf Hf O O O O Hf O Hf O O Hf O Hf O Hf O O Hf O Hf O O O O O O Hf O O O O Hf Hf Hf O O O O O Hf O Hf O O O Hf Hf Hf O O Hf O Hf O O O O O O V O O Ge V O O O O O O Ge", "tags": "0101010001001100011110011111000000101000011100110011001110000000111100112121111221111222211111112111122221221222211122112221111212112112212211211111111111111", "positions_angstrom": [[1.491, 1.993, 8.747], [2.164, 4.667, 10.104], [9.067, 2.102, 5.242], [4.871, 9.259, 11.653], [9.126, 8.83, 7.399], [0.077, 4.414, 12.344], [10.117, 4.784, 8.123], [3.852, 3.66, 6.41], [1.049, 8.034, 7.466], [4.583, 8.345, 10.364], [8.272, 7.332, 5.399], [5.706, 0.946, 7.968], [7.318, 2.109, 9.697], [0.342, 10.098, 8.963], [5.2, 6.271, 7.025], [8.322, 10.027, 5.204], [3.523, 3.583, 7.971], [0.685, 0.968, 9.704], [1.984, 6.153, 10.823], [2.881, 6.493, 12.159], [8.996, 8.787, 11.616], [2.605, 4.09, 5.498], [10.39, 8.672, 8.402], [8.728, 3.666, 14.34], [8.634, 6.136, 11.388], [8.42, 2.027, 10.889], [7.748, 9.797, 11.265], [9.409, 4.698, 11.254], [1.323, 4.971, 5.873], [8.034, 4.657, 5.595], [4.728, 7.453, 6.019], [4.507, 6.543, 8.472], [7.152, 0.854, 8.72], [3.943, 8.838, 6.315], [2.344, 7.264, 9.689], [4.949, 4.838, 6.321], [9.98, 4.642, 9.712], [9.481, 3.463, 7.419], [6.614, 1.457, 5.523], [8.233, 0.871, 7.501], [0.058, 4.29, 5.133], [7.43, 10.023, 9.663], [0.541, 6.682, 11.382], [3.737, 7.809, 9.101], [1.112, 4.947, 7.501], [1.286, 8.006, 5.853], [9.856, 1.689, 10.231], [3.398, 2.487, 10.482], [4.82, 10.1, 5.888], [6.773, 6.34, 7.286], [8.348, 3.5, 11.514], [9.815, 7.679, 9.488], [9.26, 3.594, 5.802], [5.319, 1.043, 6.378], [2.593, 3.25, 9.281], [4.119, 8.737, 13.033], [3.117, 1.226, 11.455], [9.29, 6.03, 7.484], [9.034, 8.709, 5.775], [0.013, 8.662, 5.125], [8.076, 6.075, 6.402], [2.578, 8.879, 5.465], [1.52, 6.485, 5.376], [8.101, 0.973, 5.878], [6.442, 9.204, 11.995], [2.682, 7.788, 13.148], [9.622, 7.386, 11.04], [1.508, 8.817, 12.715], [3.565, 8.89, 7.894], [4.25, 2.17, 5.982], [4.393, 0.245, 11.25], [8.048, 0.779, 11.866], [6.918, 5.262, 22.168], [2.773, 7.551, 14.741], [4.206, 5.499, 22.268], [6.917, 7.053, 16.743], [5.706, 2.971, 15.682], [3.513, 3.416, 16.747], [5.574, 6.881, 18.37], [4.322, 1.596, 22.308], [8.23, 0.148, 22.31], [4.33, 0.501, 16.127], [5.566, 3.629, 18.764], [9.783, 8.82, 18.715], [8.087, 3.813, 19.347], [6.987, 7.19, 21.482], [1.423, 3.455, 20.699], [5.284, 7.212, 22.701], [0.003, 3.379, 22.287], [0.306, 7.114, 19.129], [10.083, 10.274, 14.958], [3.894, 9.177, 15.456], [0.41, 8.302, 16.933], [1.123, 0.178, 13.408], [8.328, 1.234, 19.849], [0.605, 5.453, 17.223], [9.58, 8.97, 22.103], [2.806, 6.652, 19.237], [4.756, 8.733, 18.554], [9.204, 10.251, 17.349], [1.478, 3.548, 16.897], [8.046, 7.948, 22.875], [8.333, 6.072, 20.337], [9.196, 4.999, 21.862], [5.713, 1.846, 20.875], [0.908, 10.289, 16.695], [2.736, 2.006, 21.226], [4.916, 5.286, 20.453], [0.918, 10.071, 18.868], [2.351, 4.912, 21.705], [3.0, 10.388, 22.467], [8.505, 8.903, 20.393], [6.408, 3.768, 20.72], [1.141, 1.663, 17.048], [3.452, 9.453, 20.103], [10.432, 1.742, 13.097], [10.279, 6.659, 22.348], [4.195, 8.826, 21.937], [9.428, 5.61, 18.539], [5.917, 1.198, 16.868], [4.653, 3.546, 22.782], [5.514, 10.407, 22.428], [8.041, 3.186, 21.766], [8.421, 7.44, 18.075], [3.52, 5.826, 16.758], [1.86, 7.008, 17.46], [2.357, 3.923, 18.955], [9.407, 1.691, 21.645], [3.764, 4.445, 14.211], [0.228, 0.242, 22.255], [3.044, 8.821, 17.294], [4.085, 4.962, 18.58], [6.85, 0.006, 20.802], [7.456, 3.933, 15.733], [7.805, 2.398, 17.176], [2.899, 7.24, 22.163], [1.709, 0.11, 20.734], [5.497, 8.566, 16.506], [1.315, 6.717, 20.956], [5.82, 8.66, 20.534], [0.339, 1.779, 20.195], [0.049, 4.958, 20.287], [0.857, 8.686, 21.071], [5.96, 10.452, 18.608], [1.661, 0.558, 10.955], [4.417, 4.458, 15.627], [10.105, 3.39, 18.073], [0.96, 3.69, 15.0], [8.534, 9.841, 15.709], [8.789, 2.476, 18.576], [8.155, 5.267, 16.981], [7.997, 8.213, 15.488], [6.052, 5.496, 15.575], [7.144, 0.383, 15.576], [2.78, 1.299, 13.013], [2.114, 10.217, 15.084], [10.35, 3.344, 13.731]]}, "structure_after_r2SCAN": {"cell_angstrom": [10.5, 10.5, 28.0], "elements": "O O O Si O O Si Si O O O O O O Si O O Si Si O O O Si O O Si Si Si Si O O O Si Si O O O O O O O O O Si O Si O O O O O O Si Si Si O Si O Si O Si O O Si O Si Si O O O O O O O Hf Hf O O O Hf O O O Hf O Hf Hf O O O O Hf O Hf O O Hf O Hf O Hf O O Hf O Hf O O O O O O Hf O O O O Hf Hf Hf O O O O O Hf O Hf O O O Hf Hf Hf O O Hf O Hf O O O O O O V O O Ge V O O O O O O Ge", "tags": "0101010001001100011110011111000000101000011100110011001110000000111100112121111221111222211111112111122221221222211122112221111212112112212211211111111111111", "positions_angstrom": [[1.491, 1.993, 8.747], [2.18, 4.638, 10.089], [9.067, 2.102, 5.242], [4.937, 9.221, 11.625], [9.126, 8.83, 7.399], [0.224, 4.33, 12.273], [10.117, 4.784, 8.123], [3.852, 3.66, 6.41], [1.049, 8.034, 7.466], [4.599, 8.328, 10.345], [8.272, 7.332, 5.399], [5.706, 0.946, 7.968], [7.356, 2.1, 9.705], [0.361, 10.082, 8.976], [5.2, 6.271, 7.025], [8.322, 10.027, 5.204], [3.523, 3.583, 7.971], [0.73, 0.945, 9.716], [2.021, 6.119, 10.81], [2.946, 6.414, 12.134], [9.049, 8.768, 11.6], [2.605, 4.09, 5.498], [10.39, 8.672, 8.402], [9.007, 3.592, 14.283], [8.706, 6.095, 11.437], [8.461, 2.0, 10.897], [7.798, 9.775, 11.248], [9.487, 4.658, 11.266], [1.323, 4.971, 5.873], [8.034, 4.657, 5.595], [4.728, 7.453, 6.019], [4.507, 6.543, 8.472], [7.152, 0.854, 8.72], [3.943, 8.838, 6.315], [2.352, 7.25, 9.688], [4.949, 4.838, 6.321], [9.999, 4.632, 9.708], [9.481, 3.463, 7.419], [6.614, 1.457, 5.523], [8.233, 0.871, 7.501], [0.058, 4.29, 5.133], [7.445, 10.016, 9.654], [0.588, 6.653, 11.385], [3.735, 7.803, 9.093], [1.112, 4.947, 7.501], [1.286, 8.006, 5.853], [9.9, 1.651, 10.251], [3.466, 2.466, 10.424], [4.82, 10.1, 5.888], [6.773, 6.34, 7.286], [8.423, 3.466, 11.536], [9.845, 7.656, 9.488], [9.26, 3.594, 5.802], [5.319, 1.043, 6.378], [2.604, 3.232, 9.268], [4.225, 8.645, 13.01], [3.212, 1.219, 11.413], [9.29, 6.03, 7.484], [9.034, 8.709, 5.775], [0.013, 8.662, 5.125], [8.076, 6.075, 6.402], [2.578, 8.879, 5.465], [1.52, 6.485, 5.376], [8.101, 0.973, 5.878], [6.503, 9.144, 11.967], [2.776, 7.691, 13.142], [9.666, 7.354, 11.043], [1.637, 8.742, 12.686], [3.565, 8.89, 7.894], [4.25, 2.17, 5.982], [4.48, 0.217, 11.248], [8.067, 0.752, 11.864], [7.241, 5.105, 22.054], [2.908, 7.43, 14.726], [4.529, 5.342, 22.154], [7.248, 6.93, 16.653], [6.002, 2.857, 15.55], [3.865, 3.324, 16.658], [5.937, 6.741, 18.28], [4.646, 1.44, 22.193], [8.553, -0.009, 22.196], [4.708, 0.367, 15.877], [5.918, 3.482, 18.638], [10.126, 8.664, 18.623], [8.461, 3.643, 19.255], [7.311, 7.033, 21.368], [1.747, 3.298, 20.585], [5.608, 7.055, 22.587], [0.327, 3.223, 22.173], [0.657, 6.954, 19.007], [10.422, 10.205, 14.949], [4.202, 9.058, 15.305], [0.702, 8.174, 16.825], [1.319, 0.113, 13.382], [8.632, 1.074, 19.741], [0.952, 5.297, 17.102], [9.904, 8.813, 21.989], [3.182, 6.584, 19.062], [5.024, 8.563, 18.442], [9.562, 10.168, 17.327], [1.83, 3.382, 16.778], [8.37, 7.791, 22.76], [8.656, 5.916, 20.223], [9.519, 4.842, 21.748], [6.036, 1.689, 20.76], [1.34, 10.134, 16.653], [3.06, 1.849, 21.112], [5.239, 5.13, 20.339], [1.276, 9.893, 18.79], [2.675, 4.755, 21.591], [3.324, 10.232, 22.353], [8.828, 8.746, 20.279], [6.731, 3.611, 20.606], [1.633, 1.495, 17.066], [3.772, 9.311, 20.0], [10.562, 1.618, 13.003], [10.602, 6.502, 22.234], [4.519, 8.669, 21.823], [9.762, 5.462, 18.428], [6.19, 1.101, 16.771], [4.976, 3.39, 22.668], [5.837, 10.25, 22.314], [8.364, 3.03, 21.652], [8.774, 7.297, 17.972], [3.888, 5.728, 16.627], [2.179, 6.878, 17.28], [2.694, 3.825, 18.859], [9.73, 1.534, 21.53], [4.06, 4.38, 14.101], [0.551, 0.085, 22.141], [3.304, 8.778, 17.16], [4.431, 4.835, 18.453], [7.173, -0.15, 20.688], [7.743, 3.81, 15.668], [8.091, 2.258, 17.099], [3.222, 7.083, 22.049], [2.033, -0.047, 20.62], [5.75, 8.371, 16.389], [1.639, 6.56, 20.842], [6.144, 8.504, 20.42], [0.641, 1.633, 20.066], [0.374, 4.799, 20.167], [1.181, 8.529, 20.956], [6.188, 10.3, 18.462], [1.767, 0.517, 10.916], [4.754, 4.361, 15.501], [10.442, 3.189, 17.891], [1.245, 3.447, 14.892], [8.876, 9.769, 15.698], [9.129, 2.304, 18.458], [8.443, 5.128, 16.925], [8.327, 8.148, 15.451], [6.372, 5.386, 15.468], [7.489, 0.304, 15.536], [2.894, 1.342, 12.965], [2.442, 10.122, 14.97], [10.59, 3.216, 13.636]]}, "run_times": ["melt and quench of 2 cells with the learned potential PET-MAD, 64 runs (157 atoms): 1,964 to 4,456 s each on 4 vCPUs (AMD EPYC, Intel Xeon).", "r²SCAN relaxation, 128 runs (157 atoms): 90 to 927 s each on 16 vCPUs (AMD EPYC, Intel Xeon).", "HSE06 single point, 4 runs (157 atoms): 409 to 701 s each on 16 vCPUs (AMD EPYC)."]}